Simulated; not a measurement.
{"formula": "Ag2Au4Zn5", "space_group": "C2/m", "property": "plasma frequency and Fermi velocity", "method": {"name": "r²SCAN", "program": "The DFT code and BoltzTraP2 26.3.1", "known_error": "In our tests on 28 metals, its plasma frequencies missed the measured ones by 13% in the median and were mostly too high, most of all in the magnets Fe and FeSn, at 1.7 and 2.6 times the measured."}, "notes": ["BoltzTraP2 interpolated the bands from 6852 irreducible k-points. The sums over the Fermi surface are at 300 K, without spin–orbit coupling. The plasma frequency is Drude's, unscreened. All electrons are taken to have one mean free path λ, which isn't calculated. Correlations that make electrons heavier are left out."], "structure": {"cell": {"a": 9.388, "b": 5.622, "c": 7.606, "beta": 114.04}, "sites": [["Ag", "4i", 0.409, 0, 0.7124], ["Au", "4i", 0.1168, 0, 0.367], ["Au", "4i", 0.2801, 0, 0.9986], ["Zn", "2a", 0, 0, 0], ["Zn", "8j", 0.1458, 0.2563, 0.6743]], "relaxed_in": "r²SCAN", "starting_structure": "a calculated one from the Alexandria database"}, "values": {"plasma_frequency_eV": 6.59, "rms_fermi_velocity_1e5_m_per_s": 10.3, "resistivity_times_mean_free_path_1e-16_ohm_m2": 12.9, "lowest_plasma_frequency_eV": 6.34, "highest_plasma_frequency_eV": 6.92, "resistivity_times_mean_free_path_along_best_axis_1e-16_ohm_m2": 12.0, "resistivity_times_mean_free_path_along_worst_axis_1e-16_ohm_m2": 13.9}, "ground_state": {"method": "r²SCAN", "program": "dft", "energy_above_hull_meV_per_atom": 64, "magnetic_order": "none"}, "notes_on_the_results": {"notes": ["The plasma frequency is 6.92 eV at 5° from the normal to the ab plane, 6.49 along b and 6.34 at 5° from a, with a root mean square of 6.59. On their own k-mesh, these sums have 0.26 states per eV and atom at the Fermi level.", "The resistivity times λ is 12.0 × 10⁻¹⁶ Ω m² normal to the ab plane, 13.0 along b and 13.9 along a, with a harmonic mean of 12.9."]}, "run_times": {"this_property": ["r²SCAN single point with band energies, 17 runs (11 atoms, 245 k-points): from 14 s (bands at 116 k-points) to 58 s (bands at 979 k-points) on 16 vCPUs, summing to 9.1 min.", "BoltzTraP2, band interpolation and Boltzmann transport, 4 runs (11 atoms, 6 bands): from 8 s (320 irreducible k-points) to 28 s (2,414 irreducible k-points) on 4 vCPUs (AMD EPYC), summing to 58 s.", "BoltzTraP2, band interpolation and Boltzmann transport (11 atoms, 6 bands, 6,852 irreducible k-points): 1.8 min on 32 vCPUs (AMD EPYC).", "Together these used 3.5 vCPU-hours."]}}